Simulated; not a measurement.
{"material": "amorphous Y₁O₀.₉₁N₀.₃₉ on InP", "family": "amorphous insulators on silicon, germanium and other cubic channels", "design": {"channel": "InP", "host": "Y", "guest": null, "share": 0.4, "nitrogen": 0.3}, "what": "one periodic stack of partly crystallised Y₁O₀.₉₁N₀.₃₉ and InP(001), with two interfaces", "formula": "In48Y61N27O63P40", "method": "A stack is periodic, with two abrupt interfaces on InP(001), and has no native oxide, interlayer, hydrogen or fixed charge. Both of the channel's faces end in In. The insulator has just enough extra anions to take the electrons of the faces' cut bonds. The insulator was melted and quenched between the faces by the learned potential PET-MAD, with every mass set to 25 u, under restraints that keep the channel whole, its back bonds free of anions, the anions apart and the film unpolarised. Then r²SCAN relaxed it for up to about eight steps at one k-point, with the channel's inner planes held, and lined up the two sides by the potentials at their atoms. The insulator's edges are medians over 6 cells of the glass alone, which PET-MAD quenched and r²SCAN relaxed. They are from PBE0 with 1/ε∞ of exact exchange, in one snapshot of PET-MAD's zero-point and 300 K vibrations. The channel's edges are HSE06's at r²SCAN's lattice, with the valence edge raised as spin–orbit coupling raises r²SCAN's. The code is our DFT code, but for the channel's lattice and spin–orbit shift and the glass's ε∞, which are VASP's.", "check_against_measurements": {"summary": "This method failed its check, against internal photoemission from one group on 12 channels and photoemission from seven groups on silicon. Between channels, a change in the insulator's conduction edge over the channel's valence edge was 0.68 eV off (root mean square), where 0.5 was allowed and predicting no change gives 0.70. A change of insulator was 0.69 eV off for electrons, against 0.64, and 0.87 for holes, against 0.92. Without silica, both were about twice as far off as predicting no change. Against internal photoemission, the conduction edges of insulators other than silica lay 0.5 eV too low on silicon, on average, and 0.5 eV too high on germanium. Barriers for holes were 0.7 eV too high on average, and Al₂O₃'s and HfO₂'s on silicon 0.9 to 2.3 eV too high. Nine of the alloy channels weren't compared, SiGe among them. The channel's gap, which the barrier for electrons subtracts, is unchecked, as are the density, the permittivity and the bonds.", "properties": {}}, "caveats": ["The potential feels no long-range field, and it sets where the ions near the interface end up, and so the interface's dipole. Melting eight pairs again in r²SCAN moved their mean barriers by up to 0.7 eV, and the standard errors leave that out.", "A stack has a gap if r²SCAN gives it over 0.3 eV at its one k-point. The others are averaged in, and the mean is unsound if they are the majority.", "By our own rule, a cell is partly crystallised if its cations' strongest Bragg peak is over half a perfect crystal's. Glassy ones have 0.15 to 0.4 of it, and some lie between.", "The hybrid's gaps of these glasses can miss those of real films by about 2 eV either way. Silica's is 9.9 eV against a measured 8.9 (Afanas'ev and Stesmans, 2000)."], "caution": "Some of these results are doubtful; see the notes after them.", "this_stack": {"electron_barrier_ev": 1.476, "hole_barrier_ev": 0.635, "r2scan_gap_at_one_k_point_ev": 0.049}, "mean_of_all_stacks": {"electron_barrier_ev": 1.646, "hole_barrier_ev": 0.465, "percent_with_a_gap": 80.0}, "partly_crystallised": true, "strongest_bragg_peak_of_the_cations": 0.708, "mean_atom_of_the_channel_faces": {"bonds_to_insulator_anions": 1.875, "bonds_to_insulator_cations": 0.0, "bonds_along_the_face": 0.0, "share_with_under_four_bonds": 0.188}, "largest_force_left_ev_angstrom": 0.883, "quench_ps": 13.8, "structure_from_learned_potential": {"lattice_angstrom": [[11.81, 0.0, 0.0], [0.0, 11.81, 0.0], [0.0, 0.0, 33.314]], "sites_fractional": [["In", 0.977, 0.0229, 0.4559], ["In", 0.2654, 0.28, 0.437], ["In", 0.9988, 0.5198, 0.446], ["In", 0.2563, 0.7538, 0.4412], ["In", 0.5668, 0.0573, 0.4426], ["In", 0.818, 0.2597, 0.4499], ["In", 0.5205, 0.5081, 0.4355], ["In", 0.7416, 0.7624, 0.4534], ["P", 0.1219, 0.3912, 0.3982], ["P", 0.3792, 0.1224, 0.4026], ["P", 0.1223, 0.8884, 0.4046], ["P", 0.3812, 0.6329, 0.3969], ["P", 0.647, 0.3612, 0.4021], ["P", 0.8876, 0.1255, 0.395], ["P", 0.6287, 0.8839, 0.4008], ["P", 0.8734, 0.6437, 0.4019], ["In", 0.0065, 0.2567, 0.3535], ["In", 0.2512, 0.0008, 0.3563], ["In", 0.0048, 0.7573, 0.3567], ["In", 0.2539, 0.5061, 0.354], ["In", 0.5058, 0.2532, 0.3562], ["In", 0.7536, 0.0017, 0.3543], ["In", 0.5079, 0.7605, 0.3547], ["In", 0.7574, 0.5044, 0.3574], ["P", 0.125, 0.125, 0.3102], ["P", 0.375, 0.375, 0.3102], ["P", 0.125, 0.625, 0.3102], ["P", 0.375, 0.875, 0.3102], ["P", 0.625, 0.125, 0.3102], ["P", 0.875, 0.375, 0.3102], ["P", 0.625, 0.625, 0.3102], ["P", 0.875, 0.875, 0.3102], ["In", 0.0, 0.0, 0.2659], ["In", 0.25, 0.25, 0.2659], ["In", 0.0, 0.5, 0.2659], ["In", 0.25, 0.75, 0.2659], ["In", 0.5, 0.0, 0.2659], ["In", 0.75, 0.25, 0.2659], ["In", 0.5, 0.5, 0.2659], ["In", 0.75, 0.75, 0.2659], ["P", 0.125, 0.375, 0.2216], ["P", 0.375, 0.125, 0.2216], ["P", 0.125, 0.875, 0.2216], ["P", 0.375, 0.625, 0.2216], ["P", 0.625, 0.375, 0.2216], ["P", 0.875, 0.125, 0.2216], ["P", 0.625, 0.875, 0.2216], ["P", 0.875, 0.625, 0.2216], ["In", 0.0, 0.25, 0.1773], ["In", 0.25, 0.0, 0.1773], ["In", 0.0, 0.75, 0.1773], ["In", 0.25, 0.5, 0.1773], ["In", 0.5, 0.25, 0.1773], ["In", 0.75, 0.0, 0.1773], ["In", 0.5, 0.75, 0.1773], ["In", 0.75, 0.5, 0.1773], ["P", 0.125, 0.125, 0.1329], ["P", 0.375, 0.375, 0.1329], ["P", 0.125, 0.625, 0.1329], ["P", 0.375, 0.875, 0.1329], ["P", 0.625, 0.125, 0.1329], ["P", 0.875, 0.375, 0.1329], ["P", 0.625, 0.625, 0.1329], ["P", 0.875, 0.875, 0.1329], ["In", 0.006, 0.9948, 0.0879], ["In", 0.257, 0.2445, 0.085], ["In", 0.001, 0.4935, 0.0878], ["In", 0.2515, 0.7493, 0.0883], ["In", 0.4984, 0.0058, 0.0856], ["In", 0.7533, 0.2479, 0.0857], ["In", 0.5038, 0.4968, 0.0881], ["In", 0.7547, 0.7442, 0.0886], ["P", 0.1181, 0.3627, 0.0427], ["P", 0.39, 0.1344, 0.0358], ["P", 0.136, 0.8757, 0.0426], ["P", 0.3755, 0.6225, 0.0441], ["P", 0.6359, 0.3867, 0.0412], ["P", 0.878, 0.1126, 0.0425], ["P", 0.622, 0.8663, 0.0449], ["P", 0.8739, 0.6156, 0.0432], ["In", 0.0263, 0.2043, 0.9952], ["In", 0.2669, 0.9917, 0.9928], ["In", 0.0116, 0.7362, 0.0028], ["In", 0.2427, 0.498, 0.002], ["In", 0.5002, 0.3072, 0.989], ["In", 0.7724, 0.9594, 0.0017], ["In", 0.4793, 0.7644, 0.9983], ["In", 0.6977, 0.5661, 0.9963], ["N", 0.4592, 0.6851, 0.804], ["N", 0.8994, 0.4007, 0.4775], ["O", 0.1778, 0.161, 0.8738], ["N", 0.3811, 0.8711, 0.9596], ["O", 0.6825, 0.8339, 0.5123], ["O", 0.4133, 0.9022, 0.8517], ["O", 0.8489, 0.0589, 0.8143], ["O", 0.4393, 0.1791, 0.8075], ["O", 0.9621, 0.6252, 0.8284], ["O", 0.3307, 0.7097, 0.6219], ["Y", 0.0536, 0.7879, 0.8478], ["Y", 0.9896, 0.2426, 0.8848], ["O", 0.1687, 0.9294, 0.825], ["Y", 0.5323, 0.0084, 0.8077], ["Y", 0.06, 0.7621, 0.737], ["Y", 0.2475, 0.7196, 0.9281], ["O", 0.6586, 0.3623, 0.6107], ["O", 0.1592, 0.6875, 0.6852], ["Y", 0.5404, 0.2648, 0.7526], ["Y", 0.0179, 0.2814, 0.5174], ["Y", 0.2693, 0.2561, 0.8257], ["N", 0.8005, 0.3011, 0.873], ["Y", 0.8318, 0.2148, 0.6943], ["O", 0.1888, 0.2031, 0.4882], ["O", 0.0897, 0.9623, 0.5031], ["N", 0.598, 0.3375, 0.9329], ["O", 0.9603, 0.8398, 0.681], ["O", 0.6533, 0.3409, 0.7028], ["Y", 0.276, 0.5184, 0.7564], ["N", 0.4377, 0.9248, 0.7543], ["O", 0.1299, 0.9218, 0.6274], ["Y", 0.8036, 0.4724, 0.6242], ["Y", 0.5469, 0.457, 0.574], ["Y", 0.5304, 0.7716, 0.6287], ["Y", 0.0201, 0.7747, 0.4992], ["Y", 0.7626, 0.2151, 0.9366], ["O", 0.936, 0.6144, 0.7169], ["N", 0.9294, 0.2967, 0.9535], ["Y", 0.7241, 0.4644, 0.8919], ["Y", 0.0531, 0.0119, 0.6813], ["O", 0.4145, 0.648, 0.9099], ["O", 0.6792, 0.1167, 0.6651], ["O", 0.9326, 0.3855, 0.5759], ["O", 0.1388, 0.4312, 0.5315], ["O", 0.2675, 0.9881, 0.5606], ["O", 0.1016, 0.762, 0.5597], ["Y", 0.2799, 0.236, 0.5689], ["Y", 0.57, 0.7589, 0.7512], ["N", 0.646, 0.614, 0.5634], ["O", 0.887, 0.0847, 0.9062], ["Y", 0.4667, 0.0238, 0.5852], ["N", 0.1404, 0.0961, 0.961], ["N", 0.4529, 0.4395, 0.7483], ["Y", 0.5386, 0.7188, 0.5213], ["Y", 0.7655, 0.0004, 0.5206], ["Y", 0.4382, 0.4645, 0.9142], ["O", 0.9378, 0.0839, 0.7345], ["N", 0.4529, 0.9267, 0.65], ["O", 0.4709, 0.6917, 0.6947], ["O", 0.704, 0.6468, 0.8656], ["Y", 0.5632, 0.2524, 0.6481], ["Y", 0.0644, 0.7497, 0.6302], ["O", 0.88, 0.328, 0.7528], ["N", 0.8863, 0.1419, 0.4943], ["O", 0.4077, 0.1332, 0.5259], ["Y", 0.805, 0.7377, 0.677], ["O", 0.4766, 0.8394, 0.5682], ["N", 0.3883, 0.3962, 0.461], ["Y", 0.2915, 0.7971, 0.5632], ["O", 0.0724, 0.4113, 0.8953], ["O", 0.1894, 0.6828, 0.7777], ["N", 0.9012, 0.6444, 0.6159], ["O", 0.0013, 0.2272, 0.817], ["N", 0.1811, 0.4155, 0.7104], ["Y", 0.536, 0.5124, 0.6936], ["O", 0.6412, 0.8536, 0.9039], ["Y", 0.7893, 0.7439, 0.9206], ["Y", 0.2918, 0.2974, 0.675], ["Y", 0.3145, 0.815, 0.7954], ["O", 0.6747, 0.059, 0.9608], ["O", 0.0934, 0.1794, 0.5684], ["Y", 0.7946, 0.7413, 0.5698], ["O", 0.6237, 0.3832, 0.5207], ["O", 0.3663, 0.6151, 0.5459], ["N", 0.9274, 0.117, 0.6424], ["Y", 0.0661, 0.9953, 0.5722], ["Y", 0.7522, 0.5152, 0.5051], ["N", 0.8953, 0.6449, 0.5191], ["Y", 0.548, 0.2621, 0.8613], ["O", 0.21, 0.3419, 0.6187], ["Y", 0.8029, 0.706, 0.8128], ["N", 0.3431, 0.3825, 0.9666], ["N", 0.1861, 0.4054, 0.7985], ["O", 0.6094, 0.0833, 0.8686], ["O", 0.6374, 0.3265, 0.8042], ["Y", 0.7951, 0.961, 0.7586], ["O", 0.8804, 0.9317, 0.5669], ["O", 0.438, 0.1806, 0.7031], ["O", 0.7107, 0.5677, 0.6742], ["N", 0.9, 0.8418, 0.8811], ["O", 0.3849, 0.0998, 0.9157], ["Y", 0.4903, 0.2803, 0.4999], ["Y", 0.9953, 0.9541, 0.932], ["Y", 0.2943, 0.0635, 0.7338], ["O", 0.1474, 0.8701, 0.9077], ["O", 0.715, 0.8256, 0.6247], ["Y", 0.3126, 0.8095, 0.6825], ["Y", 0.8037, 0.4855, 0.728], ["Y", 0.2815, 0.5022, 0.5033], ["O", 0.4142, 0.19, 0.6129], ["N", 0.8865, 0.8456, 0.9717], ["Y", 0.2685, 0.2311, 0.9297], ["N", 0.6924, 0.8635, 0.7132], ["O", 0.1409, 0.6336, 0.4718], ["Y", 0.1038, 0.5191, 0.8431], ["Y", 0.2697, 0.0241, 0.4972], ["O", 0.1264, 0.5655, 0.6154], ["O", 0.1872, 0.1542, 0.7757], ["N", 0.1264, 0.6158, 0.9698], ["N", 0.9153, 0.3797, 0.6682], ["O", 0.3835, 0.3803, 0.5479], ["Y", 0.078, 0.302, 0.7545], ["Y", 0.0142, 0.55, 0.5623], ["Y", 0.5316, 0.9909, 0.9272], ["O", 0.9431, 0.8483, 0.7842], ["N", 0.1848, 0.913, 0.7251], ["N", 0.6972, 0.6064, 0.7667], ["O", 0.3242, 0.8326, 0.4925], ["Y", 0.7736, 0.9774, 0.8656], ["O", 0.877, 0.8793, 0.4718], ["O", 0.179, 0.1593, 0.6893], ["O", 0.4391, 0.4403, 0.642], ["Y", 0.263, 0.9901, 0.8803], ["O", 0.1805, 0.6642, 0.8707], ["Y", 0.0574, 0.5186, 0.6772], ["Y", 0.5584, 0.5146, 0.7999], ["Y", 0.5231, 0.7373, 0.8656], ["Y", 0.2976, 0.5259, 0.6068], ["Y", 0.7759, 0.0086, 0.6211], ["Y", 0.8112, 0.2427, 0.8077], ["Y", 0.9906, 0.4739, 0.9495], ["Y", 0.5598, 0.0001, 0.7009], ["O", 0.6558, 0.0513, 0.5725], ["O", 0.5563, 0.4619, 0.8636], ["O", 0.8279, 0.5583, 0.9382], ["N", 0.6266, 0.6203, 0.4686], ["O", 0.6804, 0.8723, 0.8086], ["O", 0.6502, 0.0961, 0.759], ["Y", 0.0379, 0.0452, 0.7945], ["O", 0.366, 0.3251, 0.8782], ["Y", 0.0202, 0.2738, 0.6218]]}, "structure_after_r2scan": {"lattice_angstrom": [[11.81, 0.0, 0.0], [0.0, 11.81, 0.0], [0.0, 0.0, 33.314]], "sites_fractional": [["In", 0.9566, 0.0188, 0.457], ["In", 0.257, 0.2732, 0.4383], ["In", 0.9889, 0.5119, 0.443], ["In", 0.2409, 0.7476, 0.4419], ["In", 0.5548, 0.0554, 0.4425], ["In", 0.8026, 0.2561, 0.4483], ["In", 0.5074, 0.5023, 0.4388], ["In", 0.7264, 0.7548, 0.4569], ["P", 0.1186, 0.3874, 0.3979], ["P", 0.3715, 0.1198, 0.4021], ["P", 0.1138, 0.8861, 0.4046], ["P", 0.3748, 0.6312, 0.3982], ["P", 0.6388, 0.3619, 0.4024], ["P", 0.8826, 0.1234, 0.3945], ["P", 0.6237, 0.8808, 0.402], ["P", 0.8649, 0.643, 0.4021], ["In", 0.0038, 0.2534, 0.3533], ["In", 0.2459, 0.9955, 0.3563], ["In", 0.0005, 0.7537, 0.3569], ["In", 0.2517, 0.504, 0.3542], ["In", 0.5017, 0.2496, 0.3564], ["In", 0.7491, 0.9973, 0.3547], ["In", 0.5041, 0.7577, 0.3555], ["In", 0.7535, 0.5019, 0.3574], ["P", 0.125, 0.125, 0.3102], ["P", 0.375, 0.375, 0.3102], ["P", 0.125, 0.625, 0.3102], ["P", 0.375, 0.875, 0.3102], ["P", 0.625, 0.125, 0.3102], ["P", 0.875, 0.375, 0.3102], ["P", 0.625, 0.625, 0.3102], ["P", 0.875, 0.875, 0.3102], ["In", 0.0, 0.0, 0.2659], ["In", 0.25, 0.25, 0.2659], ["In", 0.0, 0.5, 0.2659], ["In", 0.25, 0.75, 0.2659], ["In", 0.5, 0.0, 0.2659], ["In", 0.75, 0.25, 0.2659], ["In", 0.5, 0.5, 0.2659], ["In", 0.75, 0.75, 0.2659], ["P", 0.125, 0.375, 0.2216], ["P", 0.375, 0.125, 0.2216], ["P", 0.125, 0.875, 0.2216], ["P", 0.375, 0.625, 0.2216], ["P", 0.625, 0.375, 0.2216], ["P", 0.875, 0.125, 0.2216], ["P", 0.625, 0.875, 0.2216], ["P", 0.875, 0.625, 0.2216], ["In", 0.0, 0.25, 0.1773], ["In", 0.25, 0.0, 0.1773], ["In", 0.0, 0.75, 0.1773], ["In", 0.25, 0.5, 0.1773], ["In", 0.5, 0.25, 0.1773], ["In", 0.75, 0.0, 0.1773], ["In", 0.5, 0.75, 0.1773], ["In", 0.75, 0.5, 0.1773], ["P", 0.125, 0.125, 0.1329], ["P", 0.375, 0.375, 0.1329], ["P", 0.125, 0.625, 0.1329], ["P", 0.375, 0.875, 0.1329], ["P", 0.625, 0.125, 0.1329], ["P", 0.875, 0.375, 0.1329], ["P", 0.625, 0.625, 0.1329], ["P", 0.875, 0.875, 0.1329], ["In", 0.9999, 0.0004, 0.088], ["In", 0.2534, 0.2486, 0.0858], ["In", 0.0004, 0.4959, 0.0895], ["In", 0.2457, 0.7542, 0.0889], ["In", 0.4936, 0.01, 0.0859], ["In", 0.7499, 0.2503, 0.0874], ["In", 0.4961, 0.5061, 0.0888], ["In", 0.7446, 0.7523, 0.089], ["P", 0.1152, 0.3684, 0.0445], ["P", 0.3838, 0.141, 0.0357], ["P", 0.1298, 0.8824, 0.043], ["P", 0.3662, 0.6266, 0.0426], ["P", 0.6187, 0.3829, 0.0415], ["P", 0.8696, 0.1192, 0.0432], ["P", 0.6108, 0.8673, 0.0427], ["P", 0.8759, 0.6267, 0.0464], ["In", 0.0085, 0.2279, 0.997], ["In", 0.2438, 0.0135, 0.9931], ["In", 0.0023, 0.7494, 0.0021], ["In", 0.2253, 0.5076, 0.001], ["In", 0.4778, 0.3109, 0.9875], ["In", 0.7574, 0.9738, 0.0019], ["In", 0.4393, 0.7933, 0.0026], ["In", 0.7452, 0.5133, 0.0022], ["N", 0.4375, 0.6878, 0.8067], ["N", 0.8868, 0.3972, 0.4759], ["O", 0.1522, 0.1706, 0.8736], ["N", 0.3556, 0.8917, 0.9603], ["O", 0.6609, 0.8313, 0.5148], ["O", 0.3905, 0.904, 0.8539], ["O", 0.8217, 0.0675, 0.8159], ["O", 0.4097, 0.1775, 0.8087], ["O", 0.9398, 0.6375, 0.8347], ["O", 0.3031, 0.706, 0.6223], ["Y", 0.0281, 0.8026, 0.85], ["Y", 0.9698, 0.258, 0.8821], ["O", 0.1445, 0.9367, 0.8252], ["Y", 0.5063, 0.0096, 0.8087], ["Y", 0.0334, 0.7606, 0.7384], ["Y", 0.2333, 0.7364, 0.9275], ["O", 0.6272, 0.3701, 0.6142], ["O", 0.134, 0.6843, 0.6879], ["Y", 0.5118, 0.265, 0.753], ["Y", 0.9997, 0.2763, 0.516], ["Y", 0.2416, 0.2647, 0.8243], ["N", 0.7815, 0.3167, 0.8741], ["Y", 0.8033, 0.2181, 0.6961], ["O", 0.1698, 0.2002, 0.489], ["O", 0.0692, 0.9567, 0.5033], ["N", 0.5774, 0.3501, 0.9339], ["O", 0.9365, 0.8391, 0.6838], ["O", 0.6249, 0.3382, 0.7039], ["Y", 0.2493, 0.5187, 0.7517], ["N", 0.4076, 0.9186, 0.755], ["O", 0.0988, 0.9224, 0.6284], ["Y", 0.7763, 0.4751, 0.6259], ["Y", 0.5196, 0.4626, 0.5753], ["Y", 0.5096, 0.7637, 0.6265], ["Y", 0.998, 0.7683, 0.4996], ["Y", 0.7462, 0.2308, 0.9375], ["O", 0.9112, 0.6137, 0.7198], ["N", 0.9043, 0.3309, 0.9591], ["Y", 0.6961, 0.4744, 0.8933], ["Y", 0.0261, 0.0124, 0.6819], ["O", 0.4031, 0.661, 0.9137], ["O", 0.653, 0.1151, 0.6659], ["O", 0.901, 0.3896, 0.5767], ["O", 0.1162, 0.4284, 0.5336], ["O", 0.2417, 0.9827, 0.5613], ["O", 0.0759, 0.7602, 0.5607], ["Y", 0.2532, 0.2317, 0.5684], ["Y", 0.5432, 0.7539, 0.7514], ["N", 0.6046, 0.6305, 0.5735], ["O", 0.8697, 0.1048, 0.9084], ["Y", 0.4393, 0.0205, 0.5857], ["N", 0.1175, 0.1158, 0.9621], ["N", 0.4265, 0.4412, 0.7482], ["Y", 0.5144, 0.7208, 0.522], ["Y", 0.7416, 0.0002, 0.5212], ["Y", 0.4126, 0.4752, 0.9134], ["O", 0.9114, 0.0842, 0.736], ["N", 0.429, 0.9224, 0.651], ["O", 0.4473, 0.6875, 0.6954], ["O", 0.6865, 0.6589, 0.8702], ["Y", 0.5353, 0.249, 0.6484], ["Y", 0.0405, 0.7485, 0.6314], ["O", 0.8515, 0.3305, 0.7533], ["N", 0.8638, 0.1393, 0.4948], ["O", 0.3836, 0.1289, 0.5274], ["Y", 0.7805, 0.7392, 0.6779], ["O", 0.4497, 0.8383, 0.569], ["N", 0.3766, 0.39, 0.464], ["Y", 0.2666, 0.7901, 0.5629], ["O", 0.0571, 0.4255, 0.8912], ["O", 0.1613, 0.6779, 0.7805], ["N", 0.8748, 0.647, 0.6186], ["O", 0.975, 0.233, 0.8171], ["N", 0.1546, 0.4119, 0.7084], ["Y", 0.5099, 0.5074, 0.6922], ["O", 0.6204, 0.8654, 0.9079], ["Y", 0.7689, 0.7615, 0.9231], ["Y", 0.2655, 0.2916, 0.6734], ["Y", 0.2898, 0.8066, 0.8002], ["O", 0.659, 0.0726, 0.9606], ["O", 0.0654, 0.1758, 0.5685], ["Y", 0.7674, 0.7433, 0.5713], ["O", 0.604, 0.3875, 0.5239], ["O", 0.3388, 0.6108, 0.5459], ["N", 0.9014, 0.1184, 0.6445], ["Y", 0.0421, 0.9905, 0.5715], ["Y", 0.7424, 0.5036, 0.5046], ["N", 0.8675, 0.6442, 0.521], ["Y", 0.5175, 0.2666, 0.8617], ["O", 0.1803, 0.3366, 0.6181], ["Y", 0.7792, 0.7124, 0.8149], ["N", 0.323, 0.3902, 0.9659], ["N", 0.1602, 0.412, 0.7959], ["O", 0.5832, 0.0899, 0.8693], ["O", 0.6065, 0.3253, 0.8056], ["Y", 0.7682, 0.964, 0.7613], ["O", 0.8537, 0.9322, 0.5686], ["O", 0.4121, 0.1772, 0.704], ["O", 0.6857, 0.5703, 0.677], ["N", 0.8787, 0.8594, 0.8846], ["O", 0.3628, 0.1134, 0.9151], ["Y", 0.474, 0.2757, 0.5039], ["Y", 0.9781, 0.9727, 0.934], ["Y", 0.2685, 0.0657, 0.7349], ["O", 0.1283, 0.8863, 0.9095], ["O", 0.6902, 0.8296, 0.6272], ["Y", 0.2923, 0.8045, 0.6821], ["Y", 0.7758, 0.4898, 0.7298], ["Y", 0.2593, 0.4956, 0.5034], ["O", 0.3854, 0.1866, 0.6141], ["N", 0.8732, 0.8573, 0.9733], ["Y", 0.2439, 0.2432, 0.9284], ["N", 0.6667, 0.8623, 0.7169], ["O", 0.1236, 0.6292, 0.4727], ["Y", 0.0944, 0.5409, 0.8386], ["Y", 0.2491, 0.0178, 0.4978], ["O", 0.0985, 0.5633, 0.6167], ["O", 0.1594, 0.1582, 0.776], ["N", 0.1115, 0.6261, 0.9677], ["N", 0.8876, 0.3787, 0.6688], ["O", 0.3597, 0.3772, 0.55], ["Y", 0.0512, 0.3047, 0.7535], ["Y", 0.9891, 0.5484, 0.5632], ["Y", 0.5101, 0.0056, 0.9284], ["O", 0.9185, 0.8524, 0.7872], ["N", 0.1603, 0.9131, 0.725], ["N", 0.6726, 0.6067, 0.771], ["O", 0.3073, 0.8285, 0.4934], ["Y", 0.7502, 0.9915, 0.8682], ["O", 0.8574, 0.8764, 0.474], ["O", 0.1541, 0.1541, 0.6905], ["O", 0.4062, 0.4351, 0.6432], ["Y", 0.2416, 0.0019, 0.8786], ["O", 0.1717, 0.6863, 0.8686], ["Y", 0.0297, 0.5183, 0.6777], ["Y", 0.5285, 0.5151, 0.8004], ["Y", 0.5091, 0.7468, 0.8669], ["Y", 0.2682, 0.5189, 0.6062], ["Y", 0.7493, 0.0092, 0.6213], ["Y", 0.7842, 0.2514, 0.809], ["Y", 0.9772, 0.4971, 0.9426], ["Y", 0.5353, 0.9971, 0.7012], ["O", 0.629, 0.0516, 0.5732], ["O", 0.533, 0.4701, 0.8642], ["O", 0.7944, 0.5716, 0.9443], ["N", 0.6122, 0.6142, 0.4729], ["O", 0.6559, 0.8763, 0.8132], ["O", 0.6188, 0.0927, 0.7602], ["Y", 0.0099, 0.0516, 0.7949], ["O", 0.3403, 0.3361, 0.8768], ["Y", 0.9922, 0.2751, 0.6209]]}, "definitions": "The barrier for holes is the channel's valence edge less the insulator's, and that for electrons is the insulator's conduction edge less the channel's. By our own rule, the glass's valence edge passes over one filled level for every 20 anions, which in oxides usually puts it 0.2 to 0.7 eV under the highest, and with nitrogen can put it further. Its conduction edge passes over up to as many empty levels that are spread over fewer than ten atoms.", "notes_on_the_results": {"caveats": ["Half or more of this design's stacks partly crystallised, so its mean barriers aren't those of a wholly amorphous insulator."]}, "run_times": ["r²SCAN and HSE06 on the channel's crystal in our DFT code (8 atoms): 28 s on 16 vCPUs (AMD EPYC).", "melt, quench and vibrations of the glass with PET-MAD, 6 runs (99 atoms): 997 to 1,136 s each on 4 vCPUs (Intel Xeon).", "r²SCAN relaxation of the glass in our DFT code, 6 runs (99 atoms): 90 to 743 s each on 16 vCPUs (AMD EPYC).", "levels of the glass in our DFT code, once with HSE06 and twice with dielectric-dependent PBE0, 6 runs (99 atoms): 201 to 365 s each on 16 vCPUs (AMD EPYC).", "melt and quench of the insulator on the channel with PET-MAD, 10 runs (239 atoms): 872 to 1,467 s each on 16 vCPUs (AMD EPYC).", "r²SCAN relaxation of the stack in our DFT code, 10 runs (239 atoms): 230 to 453 s each on 16 vCPUs (AMD EPYC)."]}